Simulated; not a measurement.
{"formula": "Cu9Ta16O48", "space_group": "Fmmm", "property": "relaxed structure and formation energy", "method": {"name": "r²SCAN+U (U = 3 eV on Cu)", "program": "dft", "known_error": "On oxides, oxysalts and halides of mono- and divalent Cu in our tests, each left out of the fit of its elements' energies, it missed measured formation enthalpies by 0.02 eV per atom on average. Its competing phases and elements may have used any of our builds. Put on one zero, their energies agreed within 0.13 meV per atom in nine of ten, but about one magnetic run in fifty ended in another state."}, "notes": ["A learned potential took the relaxation's first steps, and DFT finished it. No distortion of lower symmetry was looked for, except any that an order of spins or orbitals brings, so the crystal may be unstable against one.", "The values with spin–orbit coupling rest on a further run, with no atom moved and the spins started along c. All the others leave it out.", "The hull is built from a list of measured and predicted phases of these elements, in the same method. Most of those were relaxed by a learned potential and then loosely by DFT, which in a few left the potential's cell as it was.", "The energies of the metals with a U, and of O₂, F₂ and Cl₂, each have a shift that is fitted to measured formation enthalpies.", "The states at the Fermi level are averaged over about 0.1 eV.", "A label such as Cu1 counts that element's sites, in the structure's order.", "The formation energy is relative to Cu's fitted energy, bcc Ta and O₂'s fitted energy.", "Our list of phases has no other structure of this formula, so none was compared.", "The relaxed crystal is itself among the listed phases, one from the Materials Project.", "r²SCAN+U can choose the wrong magnetic order, or give one to a crystal that really has none."], "caution": "Some of these results are doubtful; see the notes after them.", "values": {"formation_energy_eV_per_atom": -2.632, "energy_above_hull_meV_per_atom": 5, "band_gap_eV": 0.0, "states_at_fermi_level_per_eV_per_atom": 0.18, "unenhanced_sommerfeld_coefficient_mJ_per_K2_per_mol_of_atoms": 0.42, "density_g_per_cm3": 8.22, "volume_Å3_per_atom": 11.72, "magnetic_order": "ferromagnetic", "kind_of_order_is_decided_in_this_method": false, "net_moment_μB_per_formula_unit": 7.0, "formation_energy_with_spin_orbit_eV_per_atom": -2.629, "band_gap_with_spin_orbit_eV": 0.0, "states_at_fermi_level_with_spin_orbit_per_eV_per_atom": 0.18, "dimensions_of_bonding": 3, "is_polar": false, "nearest_neighbours_Å": {"Ta–O": 1.92, "Cu–O": 1.98}, "neighbours": {"Cu1, Cu2 and Cu5": "8 O (4 at 1.99 to 2.04 and 4 at 2.77 to 2.82 Å) [CuO₄ square, angles 86 to 94°; more O from 3.17 Å]", "Cu3 and Cu4": "8 O (4 at 1.98 to 1.99 and 4 at 2.71 to 2.76 Å) [CuO₄ square; more O from 3.28 Å]", "Ta1 and Ta2": "6 O at 1.92 to 2.05 Å [TaO₆ octahedron, angles 85 to 95°]", "O1, O2 and O4": "2 Ta at 1.92 to 1.93 Å (146 to 152° apart) and 1 Cu at 2.76 to 2.78 Å", "O3, O5, O7 and O9": "2 Cu (1 at 1.98 to 2.03 and 1 at 2.71 to 2.82 Å) and 2 Ta at 1.99 to 2.05 Å", "O6 and O8": "2 Ta at 1.97 to 2.04 Å and 1 Cu at 1.99 to 2.04 Å"}, "shortest_distances_of_other_pairs_Å": {"Cu–Ta": 3.24, "Ta–Ta": 3.67, "Cu–Cu": 3.74}, "lowest_mixture_of_other_formulas": [{"formula": "CuTa2O6", "space_group": "Pmmm", "share_of_atoms": 0.863, "formation_energy_eV_per_atom": -2.673, "structure_is_from": "OQMD"}, {"formula": "Ta2O5", "space_group": "C2/c", "share_of_atoms": 0.096, "formation_energy_eV_per_atom": -3.196, "structure_is_by_analogy": true}, {"formula": "Cu2O", "space_group": "Pn-3m", "share_of_atoms": 0.041, "formation_energy_eV_per_atom": -0.575, "structure_is_from": "the Materials Project"}], "energy_above_that_mixture_meV_per_atom": 5}, "structure": {"cell": {"a": 15.057, "b": 15.073, "c": 15.076}, "sites": [["Cu", "4a", 0, 0, 0], ["Cu", "8d", 0.25, 0, 0.25], ["Cu", "8f", 0.25, 0.25, 0.25], ["Cu", "8g", 0.2482, 0, 0], ["Cu", "8h", 0, 0.2505, 0], ["Ta", "32p", 0.1219, 0.1233, 0.3757], ["Ta", "32p", 0.1238, 0.1272, 0.1259], ["O", "16m", 0, 0.146, 0.1516], ["O", "16m", 0, 0.1474, 0.3475], ["O", "16n", 0.0944, 0, 0.0934], ["O", "16n", 0.1, 0, 0.3976], ["O", "16o", 0.0988, 0.1586, 0], ["O", "16o", 0.0994, 0.3425, 0], ["O", "32p", 0.1561, 0.0931, 0.2494], ["O", "32p", 0.1584, 0.2497, 0.3453], ["O", "32p", 0.2493, 0.0946, 0.0914]], "relaxed_in": "r²SCAN+U (U = 3 eV on Cu)", "before_relaxation": {"source": "a calculated one from the Materials Project", "space_group": "Fmmm", "cell": {"a": 15.165, "b": 15.206, "c": 15.232}, "sites": [["Cu", "4a", 0, 0, 0], ["Cu", "8d", 0.25, 0, 0.25], ["Cu", "8f", 0.25, 0.25, 0.25], ["Cu", "8g", 0.2486, 0, 0], ["Cu", "8h", 0, 0.2503, 0], ["Ta", "32p", 0.1221, 0.1233, 0.3755], ["Ta", "32p", 0.1238, 0.1269, 0.1261], ["O", "16m", 0, 0.1464, 0.152], ["O", "16m", 0, 0.1472, 0.3473], ["O", "16n", 0.0942, 0, 0.094], ["O", "16n", 0.0997, 0, 0.3974], ["O", "16o", 0.0973, 0.1597, 0], ["O", "16o", 0.0973, 0.3415, 0], ["O", "32p", 0.1552, 0.0929, 0.2494], ["O", "32p", 0.1581, 0.2498, 0.3454], ["O", "32p", 0.2494, 0.0957, 0.0909]]}}, "notes_on_the_results": {"notes": ["Through its 8 O, each Cu shares edges with 1 to 4 Cu and 8 Ta. Through its 6 O, Ta1 shares edges with 4 Cu, and corners with 6 Ta (Ta–O–Ta 139 to 152°). Through its 6 O, Ta2 shares edges with 5 Cu, and corners with 6 Ta (Ta–O–Ta 139 to 151°).", "The magnetic order is undecided, since the lowest states are too close to rank with confidence.", "Occupations of the d shells' natural orbitals, out of 1 for each spin, with U = 3 eV on Cu: Cu1, majority 1.00 × 3, 0.99 × 2 and minority 1.00 × 3, 0.98, 0.41; Cu2, majority 1.00 × 3, 0.99 × 2 and minority 1.00 × 3, 0.98, 0.43; Cu3, majority 1.00 × 3, 0.99 × 2 and minority 1.00 × 3, 0.98, 0.44; Cu4, majority 1.00 × 3, 0.99 × 2 and minority 1.00 × 3, 0.98, 0.33. Other sites are left out.", "The electrons with a U may settle in several states, and this is the lowest that a search found in this cell.", "Its Fermi level lies about 0.4 eV above a gap of about 1.1 eV, with 2 electrons between them for every 73 atoms, and about 0.5 eV below a gap of about 0.8 eV, with 7 holes between them for every 73 atoms.", "The crystal comes out as a metal with its U, which suits insulators: a U favours moments, and an order of charges or orbitals that would open a gap can be missed."]}, "run_times": {"relaxation_and_ground_state": ["The learned potential PET-MAD, first guess at the structure, which DFT may not use (73 atoms): 18 s on 4 vCPUs (AMD EPYC).", "r²SCAN+U single point, 10 runs (spin-polarised): from 32 s (73 atoms, 3×3×3 k-mesh, light settings) to 7.8 min (146 atoms, 16 k-points, light settings) on 16 vCPUs, summing to 27 min.", "r²SCAN+U single point, 12 runs (73 atoms): from 52 s (3×3×3 k-mesh, light settings) to 8.5 min (3×3×3 k-mesh, spin-polarised, light settings) on 4 vCPUs, summing to 43 min.", "r²SCAN+U single point, 7 runs (spin-polarised): from 4 s (73 atoms, 3×3×3 k-mesh, light settings) to 21 s (146 atoms, 64 k-points) on one H100 GPU, summing to 55 s.", "r²SCAN+U search for the lowest filling of the orbitals (73 atoms, 4 k-points, spin-polarised, light settings): 4.1 min on 16 vCPUs (AMD EPYC).", "r²SCAN+U search for the lowest filling of the orbitals (73 atoms, 4 k-points, spin-polarised, light settings): 98 s on 4 vCPUs (AMD EPYC 9R45).", "r²SCAN+U relaxation (73 atoms, 4×4×4 k-mesh, spin-polarised, 8 steps): 3.6 min on 16 vCPUs (AMD EPYC).", "r²SCAN+U relaxation, 2 runs (spin-polarised): 26 s (73 atoms, 128 k-points, 9 steps) and 69 s (146 atoms, 32 k-points, 16 steps) on one H100 GPU.", "r²SCAN+U single point with band energies, 2 runs (73 atoms, 128 k-points, spin-polarised): 3.1 min (bands at 4 k-points) and 5.4 min (bands at 71 k-points) on 16 vCPUs (AMD EPYC).", "r²SCAN+U single point with density of states (73 atoms, 3×3×3 k-mesh, 6×6×6 k-mesh for the density of states, spin-polarised): 1.7 min on 16 vCPUs (AMD EPYC).", "r²SCAN+U+SOC single point with density of states (73 atoms, 3×3×3 k-mesh, 6×6×6 k-mesh for the density of states): 72 min on 16 vCPUs (AMD EPYC).", "Together these used 34 vCPU-hours and 2.5 min of an H100."]}}